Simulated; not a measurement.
{"formula": "Ca2LaAgF8", "space_group": "I4/mmm", "property": "effective masses", "method": {"name": "r²SCAN without spin–orbit coupling or phonons, as the bare bands' conductivity masses, averaged over each edge's carriers at 300 K", "program": "The DFT code and BoltzTraP2 26.3.1", "known_error": "We have no test on bands as narrow as its holes', whose masses depend strongly on the functional, and whose real carriers often hop as small polarons, while in our tests the electrons' masses of 12 semiconductors were 8% off HSE06's."}, "notes": ["A carrier's mass is the harmonic mean over directions.", "The distance to the next band is the least at one k-point, among the states within 0.1 eV of the edge.", "Values are capped at 50 mₑ. A heavier mass is only rough, and the interpolation's noise can make it far too light.", "Coordinates of k are in the reciprocal axes of the conventional cell.", "The remaining notes are on the crystal's structure and ground state.", "r²SCAN puts Cu's and Ag's filled d levels too high, so such a compound's gap is typically 1 to 2 eV too narrow, and can close."], "values": {"electron_mass_mₑ": 0.64, "electron_masses_by_direction_mₑ": {"in the ab plane": 0.62, "along c": 0.68}, "electron_density_of_states_mass_mₑ": 0.63, "effective_density_of_conduction_states_at_300_K_per_cm3": 1.3e+19, "conduction_bottom_at": "Γ", "distance_to_the_next_conduction_band_eV": 0.91, "hole_mass_mₑ": 15, "hole_masses_by_direction_mₑ": {"in the ab plane": 10, "along c": "over 50"}, "hole_density_of_states_mass_mₑ": 22, "effective_density_of_valence_states_at_300_K_per_cm3": 2.6e+21, "valence_top_at": "zone-boundary point k = (0.5, 0, 0.5)", "distance_to_the_next_valence_band_eV": 0.0}, "structure": {"cell": {"a": 5.569, "c": 11.314}, "sites": [["Ag", "2a", 0, 0, 0], ["Ca", "4d", 0, 0.5, 0.25], ["La", "2b", 0, 0, 0.5], ["F", "16m", 0.2421, 0.2421, 0.3681]], "relaxed_in": "r²SCAN", "starting_structure": "a calculated one, made by putting other elements into a structure from the Materials Project or the Crystallography Open Database and relaxing it with the learned potential PET-OMat"}, "ground_state": {"method": "r²SCAN", "program": "dft", "energy_above_hull_meV_per_atom": 38, "magnetic_order": "none"}, "notes_on_the_results": {"notes": ["Holes, whose edge lies at the zone-boundary point k = (0.5, 0, 0.5): 10.0 mₑ in the ab plane and 190 along c, with a harmonic mean of 14.6. Their density-of-states mass, with all bands and valleys, is 22.2 mₑ. At the edge's own wavevector, the next band lies 0.15 eV lower. Among the states within 0.1 eV of the edge, that vertical distance falls to zero."]}, "run_times": {"this_property": ["r²SCAN single point with band energies, 2 runs (12 atoms, 75 k-points): 12 s (bands at 38 k-points) and 13 s (bands at 50 k-points) on 4 vCPUs (AMD EPYC).", "r²SCAN single point with band energies, 3 runs (12 atoms, 75 k-points): from 8 s to 14 s (both of those: bands at 320 k-points) on 16 vCPUs (AMD EPYC), summing to 34 s.", "BoltzTraP2, band interpolation and Boltzmann transport (12 atoms, 4 bands, 224 irreducible k-points): 5 s on 4 vCPUs (AMD EPYC).", "Together these used 11 vCPU-minutes."]}}